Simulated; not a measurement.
{"formula": "Ca2LaTaO6", "space_group": "R-3", "property": "refractive index and optical absorption", "method": {"name": "r²SCAN by independent particles, moved to HSE06's gap, without excitons, local fields, phonons or spin–orbit coupling", "program": "dft", "known_error": "In our tests on 54 crystals with direct gaps over 1.2 eV, it missed the refractive index measured below the gap by 3% on average, while Abbe numbers were about a quarter too high, and absorption near the edge was often only half the measured."}, "notes": ["r²SCAN misplaces the f levels of La, so the transitions from or to them are unreliable.", "The onsets share the error of HSE06's gap. In our tests on 35 oxides of early transition metals to which it gave over 4 eV, HSE06's gap was always wider than the measured one, mostly an edge of absorption, by 1.0 eV on average.", "The remaining notes are on the crystal's structure and ground state.", "In a wide-gap oxide of Ti, V, Nb, Ta, Mo or W, the gap in r²SCAN is typically 0 to 15% below the measured edge of absorption, by our tests."], "structure": {"cell": {"a": 5.926, "c": 14.256}, "sites": [["Ca", "6c", 0, 0, 0.2792], ["La", "3a", 0, 0, 0], ["Ta", "3b", 0, 0, 0.5], ["O", "18f", 0.0226, 0.2814, 0.584]], "relaxed_in": "r²SCAN", "starting_structure": "a calculated one from the Alexandria database"}, "values": {"refractive_index_at_long_wavelengths": 1.96, "electronic_permittivity": 3.85, "refractive_index_at_589_nm": 2.0, "refractive_index_at_589_nm_by_polarisation": {"across c": 2.01, "along c": 1.99}, "birefringence_at_long_wavelengths": 0.018, "birefringence_at_589_nm": 0.018, "abbe_number": 35, "onset_of_direct_absorption_at_1_per_μm_eV": 5.68, "onset_above_band_gap_eV": 0.33, "onset_of_direct_absorption_at_10_per_μm_eV": 5.9, "direct_absorption_at_589_nm_per_μm": 0, "efficiency_of_an_ideal_solar_cell_0.5_μm_thick_by_direct_absorption_percent": 0.0}, "ground_state": {"method": "r²SCAN", "program": "dft", "energy_above_hull_meV_per_atom": 89, "magnetic_order": "none"}, "notes_on_the_results": {"notes": ["Every transition is moved up by 1.00 eV, which makes the least direct gap 5.54 eV, as in HSE06. The band gap in HSE06 is 5.34 eV, and without phonons nothing is absorbed between the two.", "The transition across r²SCAN's least direct gap, at Γ, is weak: its Kane energy 2|p|²/m is 0.03 eV, as a mean over polarisations (0.00 across c and 0.08 along c). The first transition at that point whose mean Kane energy is 1 eV or more lies 0.10 eV higher.", "The polarisations' onsets lie close together: their spread, from where one reaches 1 per μm to where all do, is 0.03 eV.", "Up to 13 eV, the mean ε₂, smoothed by 0.1 eV, has peaks of 6.7 at 7.3 eV, 4.3 at 9.2 eV and 4.5 at 10.8 eV.", "The remaining notes are on the crystal's structure and ground state.", "The crystal lies 89 meV per atom above another structure of this formula, one from the Materials Project in space group Pc."]}, "run_times": {"this_property": ["HSE06 single point with band energies (10 atoms, 50 k-points, bands at 4 k-points): 11 s on 16 vCPUs (AMD EPYC).", "r²SCAN single point with independent-particle optics (10 atoms, 5×5×5 k-mesh, 99 bands, k·p interpolation between the k-points): 30 s on 4 vCPUs (AMD EPYC).", "r²SCAN single point with independent-particle optics (10 atoms, 5×5×5 k-mesh, 1 k-point for the optics, 47 empty bands): 11 s on 4 vCPUs (AMD EPYC).", "Together these used 5.7 vCPU-minutes."]}}